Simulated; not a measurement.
{"series": "HI* → H* + I* on TaSi₂(10-12)", "what_changes": "the layer that covers the face", "about": "These values are gathered from the members' own records, and the series may have further members that aren't given here. A pair of members is compared in the methods that have both. The methods disagree on it if two put it in opposite orders, each by more than any stated margin, and it's otherwise too close to tell if one is within that margin. Signs are counted likewise. A percentage is null where the mean size is within the margin. Agreement between methods doesn't show that they're right.", "quantities": [{"quantity": "the top above the free molecule, in eV", "methods_and_checks": ["Plane-wave PAW DFT. rev-vdW-DF2 made the structures and vibrations, from starts that learned potentials proposed, and r²SCAN+rVV10, optB88-vdW and RPBE are single points on those structures. optB88-vdW is close kin to rev-vdW-DF2, so their agreement shows little. RPBE has no dispersion, so it binds large fragments too weakly, to the slab and to each other. A star marks what is adsorbed. Energies are electronic, with no zero-point energy unless they say so. PET-MAD ran with D3 dispersion. A covered cell keeps its whole layer, and no barrier to getting through that is counted. Against 15 barriers of small molecules on Ru, Rh, Ir and NiAl, derived from measurements (three are those of functionals that match molecular beams, one of them RPBE), the mean absolute error was 0.41 eV (46% of the mean size) in rev-vdW-DF2, 0.50 (55%) in r²SCAN+rVV10, 0.35 (39%) in optB88-vdW and 0.16 (18%) in RPBE. On average rev-vdW-DF2 put the 7 from the gas 0.56 eV (77%) too low, the 5 splittings on the surface 0.29 eV (31%) too low and the 3 recombinations 0.28 eV (22%) too high. In rev-vdW-DF2, 29 differences between them of over 0.2 eV (0.87 on average) were 58% off, and 86% had the right sign. So rev-vdW-DF2 missed our pass mark (0.2 eV and 25%, with differences under 50% off and 85% right in sign). RPBE met it. Trends between faces are barely tested. No measured case had a halogen, a precursor or a large ligand, or was on Mo or a silicide. That check is of clean faces. Among spectators only two values were checked, water's binding among O on Ru and CO's barrier to burning among O on Rh (with 0.44 of a layer, against the measured 0.5), and the mean absolute error was 0.18 eV (20% of the mean size) in rev-vdW-DF2, 0.33 (37%) in r²SCAN+rVV10, 0.18 (21%) in optB88-vdW and 0.27 (30%) in RPBE. These are too few for a pass."], "members": [{"member": "none", "rev-vdW-DF2": -0.29, "r²SCAN+rVV10": -0.3, "optB88-vdW": -0.33, "RPBE": 0.13}, {"member": "I*, 10 in the cell, or 6.5 a nm²", "note": "Its own record lists doubts. ", "rev-vdW-DF2": 0.76, "r²SCAN+rVV10": 0.94, "optB88-vdW": 0.81, "RPBE": 1.63}, {"member": "Si*, 12 in the cell, or 7.9 a nm²", "note": "Its own record lists doubts.", "rev-vdW-DF2": -0.31, "r²SCAN+rVV10": -0.28, "optB88-vdW": -0.35, "RPBE": 0.24}], "agreement": {"margin": 0.05, "all methods but RPBE": {"on_each_member's_sign": {"agree": 3, "disagree": 0}, "on_each_pair's_order": {"agree": 2, "disagree": 0, "too_close_to_tell": 1}}, "all methods": {"on_each_member's_sign": {"agree": 1, "disagree": 2}, "on_each_pair's_order": {"agree": 2, "disagree": 0, "too_close_to_tell": 1}}, "r²SCAN+rVV10 against rev-vdW-DF2": {"on_each_member's_sign": {"agree": 3, "disagree": 0}, "on_each_pair's_order": {"agree": 2, "disagree": 0, "too_close_to_tell": 1}, "mean_difference": 0.0667, "mean_absolute_difference_as_percent_of_the_mean_size": 16.2, "mean_absolute_difference_in_changes_between_members_as_percent_of_their_mean_size": 17.8}, "optB88-vdW against rev-vdW-DF2": {"on_each_member's_sign": {"agree": 3, "disagree": 0}, "on_each_pair's_order": {"agree": 2, "disagree": 0, "too_close_to_tell": 1}, "mean_difference": -0.01, "mean_absolute_difference_as_percent_of_the_mean_size": 9.6, "mean_absolute_difference_in_changes_between_members_as_percent_of_their_mean_size": 8.4}, "RPBE against rev-vdW-DF2": {"on_each_member's_sign": {"agree": 1, "disagree": 2}, "on_each_pair's_order": {"agree": 2, "disagree": 0, "too_close_to_tell": 1}, "mean_difference": 0.613, "mean_absolute_difference_as_percent_of_the_mean_size": 135.3, "mean_absolute_difference_in_changes_between_members_as_percent_of_their_mean_size": 42.1}}}]}